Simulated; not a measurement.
{"formula": "RbHg2TcBr8", "space_group": "P-1", "property": "refractive index and optical absorption", "method": {"name": "r²SCAN+rVV10 by independent particles, moved to HSE06's gap, without excitons, local fields, phonons or spin–orbit coupling", "program": "dft", "known_error": "We have no test on magnets, and in our tests on 54 other crystals with direct gaps over 1.2 eV, it missed the refractive index measured below the gap by 3% on average."}, "notes": ["Spin–orbit coupling, which is left out, may change the gap and this spectrum.", "The onsets share the error of HSE06's gap. In our one test on a magnet of a 4d or 5d metal HSE06's gap was about 2 eV wider than the measured one, and in 44 magnetic insulators of 3d metals it missed by 0.7 eV on average.", "The remaining notes are on the crystal's structure and ground state.", "Without a U, the gap in r²SCAN+rVV10 of a compound with moments on an open d shell can be several times too narrow.", "r²SCAN+rVV10 can choose the wrong magnetic order, or give one to a crystal that really has none."], "caution": "Some of these results are doubtful; see the notes after them.", "values": {"refractive_index_at_long_wavelengths": 2.27, "electronic_permittivity": 5.2, "refractive_index_at_589_nm": 2.04, "refractive_index_at_589_nm_by_polarisation": {"at 4° from a": 1.39, "nearly perpendicular to the ac plane": 2.19, "nearly perpendicular to the ab plane": 2.52}, "birefringence_at_long_wavelengths": 0.502, "birefringence_at_589_nm": 1.133, "abbe_number": null, "onset_of_direct_absorption_at_1_per_μm_eV": 1.65, "onset_above_band_gap_eV": 0.08, "onset_of_direct_absorption_at_10_per_μm_eV": 1.67, "direct_absorption_at_589_nm_per_μm": 4.3, "efficiency_of_an_ideal_solar_cell_0.5_μm_thick_by_direct_absorption_percent": 26.8}, "structure": {"cell": {"a": 6.71, "b": 6.743, "c": 8.776, "alpha": 72.88, "beta": 82.39, "gamma": 81.12}, "sites": [["Rb", "1a", 0, 0, 0], ["Hg", "2i", 0.4969, 0.548, 0.2229], ["Tc", "1g", 0, 0.5, 0.5], ["Br", "2i", 0.0754, 0.5329, 0.7691], ["Br", "2i", 0.1855, 0.8092, 0.3561], ["Br", "2i", 0.329, 0.2719, 0.4833], ["Br", "2i", 0.5026, 0.7898, 0.9225]], "relaxed_in": "r²SCAN+rVV10", "starting_structure": "a calculated one from the Alexandria database"}, "ground_state": {"method": "r²SCAN+rVV10", "program": "dft", "energy_above_hull_meV_per_atom": 62, "magnetic_order": "antiferromagnetic", "kind_of_order_is_decided_in_this_method": false}, "notes_on_the_results": {"notes": ["Every transition is moved up by 0.95 eV, which makes the least direct gap 1.65 eV, as in HSE06. The band gap in HSE06 is 1.57 eV, and without phonons nothing is absorbed between the two.", "The transition across r²SCAN+rVV10's least direct gap is weak: its Kane energy 2|p|²/m is 0.36 eV, as a mean over polarisations. No transition at that point up to 3.0 eV higher has a mean Kane energy of 1 eV. But absorption is strong just above that gap, so the transition across the least direct gap doesn't describe the edge.", "Some polarisation reaches 1 per μm at 1.65 eV, and at 2.74 eV all of them do, a spread of 1.09 eV. The first polarisation lies nearly perpendicular to the bc plane and the last nearly perpendicular to the ac plane, 81° apart. In between, the strongest absorption falls back to 1.3 per μm, at 2.22 eV.", "Up to 9 eV, the mean ε₂, smoothed by 0.1 eV, has peaks of 4.0 at 1.8 eV, 2.3 at 2.6 eV, 4.1 at 5.1 eV and 3.1 at 7.0 eV.", "Light of 589 nm lies above the direct gap, so the index there is the real part of a complex one, which we haven't tested and which can change fast with the wavelength. The mean index rises by 0.5416 from 656 to 486 nm, for an Abbe number of 1.9, which doesn't count, since the crystal absorbs at or near those wavelengths.", "The mean indices, the absorption, its onsets and the efficiency are from n and k averaged over the three principal polarisations, whose permittivities are the eigenvalues of the complex tensor. The electronic permittivity is the mean of those eigenvalues in the static limit, and so needn't be the mean index squared. At 589 nm the three polarisations have indices of 1.41, 2.19 and 2.51, and coefficients 4πk/λ of 11, 0.03 and 1.7 per μm. The principal polarisations aren't all linear here, so their indices differ from those of linear ones, which give the birefringence. The onsets that are given for single polarisations are for linear ones, which needn't be these. Where the polarisations differ much, a real film or powder can be far from their mean, depending on its grains' size and orientation.", "Sunlight (AM1.5G) offers 26.6 mA/cm² above the band gap of 1.57 eV, of which a film 500 nm thick on a mirror, with no reflection at its front, absorbs 22.9 by direct transitions. With only the radiative loss of a perfect absorber with that gap, a film's efficiency would be 26.8%. That is as uncertain as the absorption near the edge.", "The shift exceeds the gap that it corrects, so the strength of the absorption near the edge is uncertain. Where that absorption is strong, the index is uncertain too, even at long wavelengths. In a magnet one shift for all transitions is crude, and those within an ion's own shell, which colour many such crystals, are missing. If p, d or f levels of Hg form a band edge, spin–orbit coupling mixes them, which can brighten a weak or forbidden transition, though not one that parity forbids, and can shrink the spread between polarisations.", "The remaining notes are on the crystal's structure and ground state.", "The crystal's relaxation moved far from the starting structure.", "Started from a learned potential's guess instead, DFT relaxes the crystal into another form, with space group P-1 and 29.65 Å³ per atom, which is 7 meV per atom lower, and which the energy above the hull doesn't count.", "The magnetic order is undecided, since the lowest states are too close to rank with confidence.", "The gap depends on the order: in r²SCAN+rVV10 and on the same k-points, another state, with a net moment of 2.0 μB per formula unit, has a gap that is 0.05 eV narrower."]}, "run_times": {"this_property": ["HSE06 single point with band energies (24 atoms, 12 k-points, bands at 10 k-points, spin-polarised): 2.2 min on 32 vCPUs (Intel Xeon).", "r²SCAN+rVV10 single point with independent-particle optics (24 atoms, 60 k-points, 260 bands, k·p interpolation between the k-points, spin-polarised): 86 s on 16 vCPUs (AMD EPYC).", "r²SCAN+rVV10 single point with independent-particle optics (24 atoms, 60 k-points, 1 k-point for the optics, 49 empty bands, spin-polarised): 2.0 min on 16 vCPUs (Intel Xeon).", "Together these used 2.1 vCPU-hours."]}}